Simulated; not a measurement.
{"formula": "Hf2Al3", "space_group": "Fdd2", "property": "surface energy and work function", "of": {"face": "(1 0 0)", "termination": "HfAl, with Al at 0.64 Å beneath it as cut"}, "method": {"name": "r²SCAN on a slab", "program": "dft", "known_error": "In our r²SCAN tests, work functions were 0.2 eV too low on average and up to 0.7 (37 faces of 16 crystals), and five elements' mean surface energies within 21% of measurement; compounds' are untested."}, "notes": ["The surface stress is rough: in our test on one face of a metal, it went from 0.8 to 1.9 N/m with the mesh and the thickness.", "The cut breaks 26.4 Hf–Al (2.83 to 3.16 Å), 10.6 Al–Al (2.63 to 2.76 Å) and 5.3 Hf–Hf (3.38 Å) bonds per nm², for the two new faces together.", "The slab is bare and stoichiometric. A learned potential (PET-OMat) chose its cut and starting positions, from which r²SCAN relaxed it. A reconstruction may have been missed, and no other thickness was tried.", "The values leave out spin–orbit coupling."], "structure": {"cell": {"a": 9.491, "b": 13.766, "c": 5.496}, "sites": [["Hf", "16b", 0.0665, 0.1971, 0], ["Al", "8a", 0, 0, 0.1347], ["Al", "16b", 0.068, 0.1147, 0.5084]], "relaxed_in": "r²SCAN", "starting_structure": "a calculated one from the Materials Project", "slab": {"atoms": 30, "thickness_A": 14.2, "surface_cell": {"a": 5.5, "b": 7.41, "gamma": 111.8}}}, "values": {"surface_energy_J_per_m2": 1.92, "work_function_eV": 3.95, "tensile_surface_stress_averaged_over_directions_N_per_m": 1.5, "outer_atoms_move_out_from_slab_middle_A": {"Hf": -0.17, "Al": 0.02}}, "ground_state": {"method": "r²SCAN", "program": "dft", "energy_above_hull_meV_per_atom": 20, "magnetic_order": "none"}, "run_times": {"this_property": ["The learned potential PET-OMat, first guess at the structure, which DFT may not use (10 atoms): 9 s on 4 vCPUs (AMD EPYC).", "The learned potential PET-OMat, screening and relaxations of candidate slabs, 4 runs (at most 112 atoms): from 46 s (1 face) to 3.5 min (12 faces) on 16 vCPUs (Intel Xeon), summing to 6.6 min.", "r²SCAN relaxation in a fixed cell, 6 runs (cell with vacuum): from 55 s (20 atoms, 49 k-points, 5 steps) to 2.4 min (40 atoms, 28 k-points, 6 steps) on 16 vCPUs (AMD EPYC), summing to 11 min.", "r²SCAN single point, 11 runs: from 18 s (10 atoms, 10×10×10 k-mesh) to 2.1 min (30 atoms, 80 k-points, cell with vacuum) on 16 vCPUs (AMD EPYC), summing to 14 min.", "Together these used 8.3 vCPU-hours.", "These runs were for 6 cuts of its faces together."]}}